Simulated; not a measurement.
{"conductor": "HfSi2 (C49)", "space_group": "Cmcm (63)", "shape": "a free-standing wire along [001]", "atoms_in_the_bare_cut's_repeat": "HfSi2", "nominal_diameter_nm_at_r²SCAN's_lattice": 0.41, "series": ["The wires of HfSi2 (C49) along [001]"], "about": "The ballistic conductance counts the channels that are open along the current, with the atoms at rest. It's the most that this perfect periodic structure could pass, with ideal contacts, and isn't a resistivity: a real line conducts far less once it's longer than a mean free path, and roughness can scatter its surface's states most.", "method": "Plane-wave PAW DFT in VASP, in r²SCAN, PBEsol, RPBE and PBEsol+SOC, at 450 eV, with the datasets Si and Hf_pv, about 11 Å of vacuum and no dipole correction. The structure is r²SCAN's, and in PBEsol and RPBE it's scaled evenly to that method's own bulk volume, without being relaxed again. PBEsol+SOC adds spin–orbit coupling to PBEsol's converged potential, without further self-consistency. The self-consistent run, which gives the work function, has a Gaussian smearing of 0.06 eV, and k-points that span 60 Å or more. In its fixed potential we took the bands and their slopes at 88 k-points in r²SCAN, on a mesh that is 8 times as fine near the Fermi level. Our own script then continued each level linearly across its cell of that mesh, found the chemical potential at 300 K, and averaged the number of open channels over the electrons' energies. The bulk's values are calculated likewise, along the same direction. The nominal diameter and cross-section are those of a cylinder that holds the conductor's atoms at the bulk's mean volume for an atom. The excess energy is at 0 K, over as much of the bulk crystal as its atoms make. 1 fΩ m² is 10⁻¹⁵ Ω m², and one quantum is 77.5 µS.", "structure_found_by": "Of the round cuts of about this diameter through the crystal, we took the one that breaks the fewest bonds for its girth and keeps near the formula, by a count of bonds and not by DFT. It keeps r²SCAN's bulk lattice along its axis, in the shortest repeat. PBEsol relaxed all its atoms, both as cut and from a shaken start with no symmetry. The shaken one ended no lower, to within 4 meV, so r²SCAN then relaxed the other. Longer repeats and other packings weren't searched, so it needn't be the lowest form, and a real wire might reconstruct or break up. r²SCAN's relaxation has 0.1 eV of smearing, and k-points that span 80 Å or more. With those it also tried a start with parallel moments. No moment of 0.1 μB stayed that lowers the cell by 3 meV. r²SCAN's final run at that structure had no spin and a conductance along [001] of 0.283 per fΩ m². Another start ended 136 meV lower, with a largest moment of 0.79 μB and a conductance along [001] of 0.756 per fΩ m². We then relaxed it once more, from that other start, with the final run's settings, and with each stage taking the last one's density. It then lay 145 meV below the first of those two states. The results are all at this last structure, where the other methods start from its moments, and take a start from larger ones only if it ends over 3 meV lower. Another magnetic order may be lower still.", "tests": "Our sums gave free electrons' exact conductance within 1% in one, two and three dimensions, but they can miscount at a node or a small gap, usually upwards, unless the mesh there is very fine. Several metals' bulk conductances are within about 1% of those that a second code, our DFT code, gave by another method, and CoSi's and CuAl2's within 3%. A finer mesh moved most tested bulks' by at most about 1%. In six wires, of Cu, Ru, Mo, NiAl, CoSi and NbAs, a cutoff of 600 eV, 5 Å more vacuum or denser k-points in the self-consistent run moved r²SCAN's conductance by at most 1.3%, its excess energy by 0.2% and its work function by 0.09 eV (2%). Two other settings matter more. ", "lab_check": "The conductance hasn't been checked against measurements. The work functions missed our check, on 24 clean faces of ten elements, in films of 1.5 nm or more, against Derry, Kern and Worth's recommended values (as arXiv:1902.07811 quotes them). On average r²SCAN's were 0.28 eV (5.9%) off, PBEsol's 0.20 eV (4.2%) and RPBE's 0.41 eV (8.7%), mostly too low, where our mark was 5%. Their changes between faces were 38 to 43% off, against a mark of 35%, though about 89% had the right sign.", "doubts": ["Some of these results are doubtful; see the notes after them."], "results": {"r²SCAN": {"ballistic_conductance_along": {"[001]": {"in_quanta_of_2e2_over_h": 1.26, "per_area_of_the_cross_section_per_fOhm_m2": 0.733, "the_bulk's_per_fOhm_m2": 0.417, "over_the_bulk's": 1.76, "quanta_with_the_chemical_potential_shifted_by_eV": {"-0.2": 1.32, "-0.1": 1.26, "+0.1": 0.57, "+0.2": 0.505}, "percent_in_the_up_spin": 60, "conductivity_over_the_bulk's_if_all_states_had_one_lifetime": 0.983}}, "density_of_states_at_the_chemical_potential_per_eV_and_atom_of_the_conductor": 0.749, "the_bulk's_density_of_states": 0.216, "work_function_eV": 4.26, "excess_energy_eV_per_atom": 2.283, "excess_energy_per_nominal_surface_J_m2": 2.33, "moments_in_the_atoms'_spheres_muB": {"least": 0.03, "most": 0.8, "sum": 0.86}}, "PBEsol": {"lengths_scaled_by": 0.9942, "ballistic_conductance_along": {"[001]": {"in_quanta_of_2e2_over_h": 1.42, "per_area_of_the_cross_section_per_fOhm_m2": 0.837, "the_bulk's_per_fOhm_m2": 0.422, "over_the_bulk's": 1.99, "quanta_with_the_chemical_potential_shifted_by_eV": {"-0.2": 2.07, "-0.1": 1.96, "+0.1": 3.48, "+0.2": 2.64}, "conductivity_over_the_bulk's_if_all_states_had_one_lifetime": 0.916}}, "gap_eV": 0.04, "density_of_states_at_the_chemical_potential_per_eV_and_atom_of_the_conductor": 0.98, "the_bulk's_density_of_states": 0.227, "work_function_eV": 4.14, "excess_energy_eV_per_atom": 2.406, "excess_energy_per_nominal_surface_J_m2": 2.48, "moments_in_the_atoms'_spheres_muB": "none"}, "RPBE": {"lengths_scaled_by": 1.0101, "ballistic_conductance_along": {"[001]": {"in_quanta_of_2e2_over_h": 2.17, "per_area_of_the_cross_section_per_fOhm_m2": 1.23, "the_bulk's_per_fOhm_m2": 0.429, "over_the_bulk's": 2.88, "quanta_with_the_chemical_potential_shifted_by_eV": {"-0.2": 1.95, "-0.1": 1.58, "+0.1": 2.07, "+0.2": 2.63}, "percent_in_the_up_spin": 54, "conductivity_over_the_bulk's_if_all_states_had_one_lifetime": 1.87}}, "density_of_states_at_the_chemical_potential_per_eV_and_atom_of_the_conductor": 1.38, "the_bulk's_density_of_states": 0.244, "work_function_eV": 4.06, "excess_energy_eV_per_atom": 2.005, "excess_energy_per_nominal_surface_J_m2": 2.01, "moments_in_the_atoms'_spheres_muB": {"least": 0.0, "most": 0.25, "sum": 0.27}, "another_state_of_the_spins": {"from": "larger starting moments", "the_cell's_energy_over_the_state_above_eV": 0.002, "moments_muB": {"least": 0.03, "most": 0.72, "sum": 0.78}}}, "PBEsol+SOC": {"lengths_scaled_by": 0.9942, "ballistic_conductance_along": {"[001]": {"in_quanta_of_2e2_over_h": 1.54, "per_area_of_the_cross_section_per_fOhm_m2": 0.902, "the_bulk's_per_fOhm_m2": 0.416, "over_the_bulk's": 2.17, "quanta_with_the_chemical_potential_shifted_by_eV": {"-0.2": 2.2, "-0.1": 1.85, "+0.1": 2.48, "+0.2": 3.0}, "conductivity_over_the_bulk's_if_all_states_had_one_lifetime": 1.17}}, "density_of_states_at_the_chemical_potential_per_eV_and_atom_of_the_conductor": 0.937, "the_bulk's_density_of_states": 0.231}}, "agreement_on_the_conductance_per_area": {"[001]": {"range_across_methods_as_percent_of_their_mean": 54, "it_is": "above the bulk's in every method"}}, "inside_the_wire": {"about": "In r²SCAN. The shares of the conductance along [001] weigh each state by its projections on the atoms' spheres, which favour d orbitals.", "a_bond_joins_atoms_of_the_ideal_cut_within_A": 3.23, "percent_of_the_bulk's_bonds_lost": 62, "mean_change_in_a_bond's_length_percent": -8.4, "widest_distance_across_between_nuclei_A": 2.7, "percent_of_atoms_that_lost_a_bond": 100, "percent_of_the_conductance_on_those": 100}, "structure_in_r²SCAN": {"repeat_A": [[3.6376, 0.0, 0.0]], "currents'_directions": {"[001]": [1.0, 0.0, 0.0]}, "atoms_A": [["Hf", 2.728, 4.197, 4.836], ["Si", 0.909, 3.888, 6.608], ["Si", 2.728, 2.491, 6.873]], "their_moments_muB": [0.8, 0.03, 0.03]}, "notes_on_the_results": {"doubts": ["It has moments in r²SCAN, unlike the bulk in these runs. r²SCAN tends to overestimate a metal's moments, so they may be too large or spurious.", "The methods differ by over half on the largest moment, which is part of their spread.", "In r²SCAN two starts ended in different states of the spins, and this is the lowest that we found.", "In r²SCAN and PBEsol+SOC the conductance changes by over half within 0.1 eV of the chemical potential, so a small error in the levels would move it much.", "In PBEsol it has a gap, so only thermal carriers conduct, and their number is very unsure, as these functionals usually underestimate gaps. The work function is then counted from within that gap.", "In RPBE two starts ended in different states of the spins. "]}, "run_times": ["r²SCAN relaxation of a bulk crystal, in VASP, 2 runs (6 atoms): 126 to 372 s each on 16 vCPUs (AMD EPYC, Intel Xeon).", "r²SCAN bands of a bulk crystal, in VASP (6 atoms): 3,902 s on 32 vCPUs (Intel Xeon).", "PBEsol relaxation of a bulk crystal, in VASP, 2 runs (6 atoms): 68 to 197 s each on 16 vCPUs (Intel Xeon).", "PBEsol bands of a bulk crystal, in VASP (6 atoms): 1,772 s on 32 vCPUs (Intel Xeon).", "RPBE relaxation of a bulk crystal, in VASP, 2 runs (6 atoms): 61 to 312 s each on 16 vCPUs (AMD EPYC).", "RPBE bands of a bulk crystal, in VASP (6 atoms): 1,816 s on 32 vCPUs (AMD EPYC).", "PBEsol bands with spin–orbit coupling of a bulk crystal, in VASP (6 atoms): 18,335 s on 32 vCPUs (AMD EPYC).", "PBEsol relaxation of a wire, in VASP, 2 runs (3 atoms): 31 to 39 s each on 16 vCPUs (Intel Xeon).", "r²SCAN relaxation of a wire, in VASP (3 atoms): 53 s on 16 vCPUs (AMD EPYC).", "r²SCAN single point of a wire, in VASP, 2 runs (3 atoms): 162 to 202 s each on 16 vCPUs (AMD EPYC, Intel Xeon).", "r²SCAN bands of a wire, in VASP, 2 runs (3 atoms): 158 to 464 s each on 16 vCPUs (AMD EPYC, Intel Xeon).", "r²SCAN single point of a bulk crystal, in VASP (6 atoms): 480 s on 16 vCPUs (AMD EPYC).", "PBEsol bands of a wire, in VASP, 2 runs (3 atoms): 95 to 181 s each on 16 vCPUs (Intel Xeon).", "PBEsol single point of a bulk crystal, in VASP (6 atoms): 273 s on 16 vCPUs (AMD EPYC).", "RPBE bands of a wire, in VASP, 2 runs (3 atoms): 89 to 141 s each on 16 vCPUs (AMD EPYC, Intel Xeon).", "RPBE single point of a bulk crystal, in VASP (6 atoms): 220 s on 16 vCPUs (Intel Xeon).", "PBEsol bands with spin–orbit coupling of a wire, in VASP, 2 runs (3 atoms): 294 to 374 s each on 16 vCPUs (AMD EPYC, Intel Xeon).", "r²SCAN relaxation and then bands of a wire, in VASP (3 atoms): 562 s on 16 vCPUs (Intel Xeon).", "PBEsol single point of a wire, in VASP (3 atoms): 129 s on 16 vCPUs (Intel Xeon).", "RPBE single point of a wire, in VASP (3 atoms): 51 s on 16 vCPUs (AMD EPYC)."]}